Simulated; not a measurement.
{"material": "amorphous Sb₂₆Ge₅Te₆₉", "family": "selector and phase-change alloys", "design": {"base": "Te", "second": "Sb", "second_percent": 26, "third": "Ge", "third_percent": 5, "fourth": null, "fourth_percent": 0}, "nominal_atomic_percent": {"Ge": 5.0, "Sb": 26.0, "Te": 69.0}, "method": "One cell of this glass, which learned potentials quenched from the melt and DFT then relaxed. One cell's values scatter about the glass's. The melts were cooled under a load, which was chosen to bring six trial glasses near their measured densities. So fast a quench leaves more disorder than a real glass has, and the composition may really crystallise or unmix. The cells were relaxed in r²SCAN+rVV10 at one k-point, without spin, first by VASP and then more tightly by our DFT code, which moved this cell's atoms by up to 1.55 Å. The density, the neighbours, the spectrum and HSE06's levels are our DFT code's, of the cells as it left them. The moduli, the formation energy and any dielectric constant are VASP's, of the cells as VASP had left them. A cell counts as relaxed if no force is over 0.15 eV/Å. A learned potential proposes how the ions follow a strain or a field, and directions in which it slides are pinned. That can leave one cell's modulus a fifth too high. The moduli are Voigt's averages, an upper bound. Neighbours are counted within 0.4 Å of the sum of their covalent radii but not across four-membered rings, and their means are over the atoms. The mean bond length averages each kind of bond's median. The formation energy is from the elements' crystals and molecules, whose runs had their own cutoff and k-meshes, with no correction. The electrons' responses are plain r²SCAN's. The spectrum is our DFT code's, of independent electrons on a 2×2×2 mesh, with the empty bands raised by HSE06's shift. Tauc's line is fitted where α is 100,000 to 400,000 per cm. The index is at 1550 nm, from that spectrum alone. The index leaves out the defects' absorption, below the Tauc gap or under 0.25 eV in r²SCAN. A nearly gapless cell's index can be a fifth from the others'. The gap between a cell's HSE06 levels is left out where its gap at Γ in r²SCAN+rVV10 is under 0.25 eV, as such a cell may have a lower state with spin.", "check_against_measurements": {"summary": "Against measurements on chalcogenide films and glasses, this method's mean error, and its root-mean-square error in a change, were: density 3% low and 4% (32 cases, and 1 with no value); Young's modulus 14% low and 20% (32 cases); index 7% high and 11% (18 cases); dielectric constant κ 4% high and 24% (8 cases, and 2 with no value); Tauc gap 22% low and 29% (27 cases). Over amorphous materials of all sorts, they were 1% high and 2% for 50 bond lengths, and 1% high and 13% for 53 coordination numbers. Between like materials the Tauc gap did no better than predicting no change. There were too few cases to judge dielectric constant κ. No formation energy or thermal conductivity was compared. The check didn't have our DFT code's relaxation, spectra and levels, so the errors with those are untested.", "properties": {"density": {"bar": "met", "least_change_taken_as_resolved": "10%"}, "Young's modulus": {"bar": "missed, with an error in a change of 20%, against a bar of 13% and 44% for predicting no change", "least_change_taken_as_resolved": "22%"}, "refractive index": {"bar": "missed, with an error in a change of 11%, against a bar of 3.5% and 22% for predicting no change", "least_change_taken_as_resolved": "13%"}, "mean bond length": {"bar": "missed, with an error in a change of 2.7% among films, against a bar of 2% and 22% for predicting no change", "least_change_taken_as_resolved": "4%"}, "mean coordination number": {"bar": "missed, with an error in a change of 13% (15% among films), against a bar of 10% and 69% for predicting no change", "least_change_taken_as_resolved": "17%"}}, "failed": {"Tauc gap, between like materials": "an error in a change of 29%, against a bar of 9% and 24% for predicting no change"}}, "atoms_in_the_cell": {"Ge": 5, "Sb": 26, "Te": 69}, "density_g_per_cm3": 5.906, "youngs_modulus_gpa": null, "mean_coordination": 2.58, "mean_bond_length_angstrom": 2.864, "formation_energy_ev_per_atom": 0.017, "refractive_index": 5.142, "tauc_gap_ev": 0.607, "bulk_modulus_gpa": null, "shear_modulus_gpa": null, "hse06_gap_between_levels_at_gamma_ev": null, "failures": [], "structure_from_the_learned_potential": {"cubic_cell_side_angstrom": 15.04, "positions_angstrom": {"Ge": [[2.209, 12.132, 8.604], [3.327, 11.93, 0.424], [12.232, 7.691, 1.08], [13.353, 4.736, 14.135], [0.998, 7.315, 6.718]], "Sb": [[14.583, 11.139, 2.239], [3.643, 0.784, 9.064], [0.976, 7.883, 14.087], [2.267, 0.078, 13.489], [7.008, 9.042, 6.396], [9.372, 5.928, 7.837], [5.359, 1.375, 0.265], [7.239, 2.378, 7.084], [9.119, 12.147, 14.446], [10.46, 10.825, 3.552], [6.182, 4.826, 10.398], [14.661, 3.728, 12.005], [5.209, 8.321, 13.435], [5.999, 12.623, 8.113], [9.875, 4.522, 0.625], [14.72, 9.894, 10.394], [10.89, 9.89, 8.058], [0.584, 3.811, 5.333], [14.448, 14.502, 10.438], [13.381, 6.006, 8.794], [3.101, 11.41, 4.186], [11.112, 1.57, 12.624], [8.206, 8.889, 11.149], [9.743, 13.827, 7.383], [11.73, 2.233, 7.909], [1.405, 14.894, 2.901]], "Te": [[7.99, 4.774, 5.227], [11.972, 13.015, 2.359], [9.737, 9.141, 1.068], [4.112, 6.287, 0.516], [6.579, 0.124, 9.249], [13.734, 9.73, 14.713], [2.42, 1.663, 5.508], [7.637, 6.903, 13.218], [0.68, 13.441, 0.516], [6.662, 7.306, 9.075], [5.859, 2.369, 12.606], [8.513, 2.556, 2.435], [2.711, 10.455, 12.71], [8.574, 14.129, 12.564], [2.55, 2.065, 0.447], [13.45, 0.854, 3.645], [14.298, 1.117, 13.031], [5.947, 10.269, 0.367], [3.205, 2.202, 11.531], [4.106, 13.577, 2.645], [3.831, 6.492, 11.087], [6.51, 10.601, 4.016], [3.533, 13.342, 6.703], [6.292, 4.104, 1.483], [11.346, 5.811, 2.886], [12.15, 11.201, 10.736], [11.67, 12.365, 5.99], [14.519, 3.214, 2.727], [11.763, 13.206, 14.663], [0.542, 12.724, 4.638], [12.037, 3.814, 10.976], [11.957, 5.034, 6.521], [4.791, 3.71, 8.133], [1.223, 5.204, 8.195], [11.673, 14.85, 9.734], [0.13, 11.497, 12.874], [4.847, 13.874, 13.827], [3.09, 13.427, 10.649], [0.504, 1.702, 9.144], [8.733, 11.303, 9.172], [10.653, 9.93, 12.69], [8.532, 0.734, 0.08], [6.114, 10.698, 11.889], [8.693, 7.056, 2.597], [5.75, 8.334, 2.453], [7.409, 13.157, 5.697], [14.842, 5.963, 0.884], [8.772, 3.205, 13.153], [2.552, 5.509, 4.06], [3.104, 8.851, 6.505], [2.707, 5.32, 13.333], [5.87, 6.56, 5.454], [10.02, 1.283, 5.819], [3.057, 9.694, 9.156], [12.855, 9.347, 3.914], [8.027, 13.498, 1.757], [14.698, 12.322, 8.241], [4.35, 2.862, 3.734], [9.689, 8.469, 5.782], [14.475, 7.328, 11.769], [12.05, 2.666, 0.197], [6.058, 0.855, 4.818], [10.813, 7.483, 9.865], [13.965, 8.602, 7.699], [11.408, 6.432, 13.772], [14.111, 1.152, 6.479], [2.091, 9.673, 2.059], [0.136, 6.93, 4.317], [8.986, 3.527, 9.407]]}}, "structure_relaxed_by_dft": {"cubic_cell_side_angstrom": 15.136, "positions_angstrom": {"Ge": [[2.301, 12.192, 8.554], [3.511, 11.799, 0.396], [12.241, 7.728, 1.22], [13.478, 4.702, 14.222], [0.841, 7.389, 6.511]], "Sb": [[14.696, 11.341, 2.341], [3.519, 0.793, 9.133], [0.978, 7.755, 14.3], [2.181, 0.178, 13.584], [7.084, 9.119, 6.437], [9.503, 5.969, 7.91], [5.571, 1.348, 0.124], [7.122, 2.455, 7.249], [9.039, 12.097, 14.894], [10.679, 11.154, 3.762], [6.237, 5.008, 10.525], [14.753, 3.657, 12.085], [5.178, 8.358, 13.448], [5.98, 12.916, 8.177], [9.999, 4.623, 0.725], [14.838, 9.961, 10.708], [10.997, 9.902, 8.144], [0.49, 3.692, 5.052], [14.635, 14.376, 10.343], [13.589, 5.997, 8.862], [3.168, 11.66, 4.244], [10.92, 1.808, 12.78], [8.233, 9.004, 11.138], [9.774, 13.927, 7.504], [11.801, 2.231, 8.001], [1.792, 15.054, 2.752]], "Te": [[8.014, 4.859, 5.179], [12.188, 13.298, 2.362], [9.853, 9.056, 1.204], [4.095, 6.17, 0.513], [6.691, 0.264, 9.346], [13.892, 9.599, 15.04], [2.542, 1.848, 5.591], [7.616, 6.957, 13.193], [0.68, 13.64, 0.55], [6.743, 7.376, 9.027], [5.837, 2.496, 12.608], [8.563, 2.643, 2.528], [2.69, 10.516, 12.87], [7.993, 13.875, 12.873], [2.766, 2.02, 0.514], [12.346, 1.672, 3.915], [14.612, 1.077, 13.232], [5.969, 10.25, 0.391], [3.185, 2.232, 11.602], [4.402, 13.61, 2.604], [3.804, 6.501, 11.135], [6.55, 10.635, 3.99], [3.558, 13.653, 6.759], [6.205, 4.249, 1.395], [11.535, 5.697, 3.027], [12.202, 11.227, 10.834], [11.76, 12.534, 6.091], [14.753, 2.37, 2.57], [11.748, 13.006, 14.794], [0.627, 13.03, 4.618], [12.119, 3.766, 11.033], [12.068, 5.047, 6.647], [4.792, 3.839, 8.271], [1.167, 5.246, 7.928], [11.854, 14.844, 9.761], [0.097, 11.489, 13.13], [5.37, 13.855, 13.794], [3.036, 13.5, 10.676], [0.522, 1.466, 8.935], [8.669, 11.259, 9.022], [10.602, 10.113, 12.807], [8.715, 0.837, 0.342], [5.883, 10.572, 11.724], [8.868, 6.876, 2.762], [5.938, 8.284, 2.551], [7.417, 13.365, 5.772], [0.018, 5.571, 0.849], [8.724, 3.441, 13.338], [2.436, 5.518, 3.912], [2.961, 8.91, 6.242], [2.763, 5.236, 13.381], [5.912, 6.67, 5.379], [9.949, 1.333, 5.998], [3.448, 9.813, 8.796], [13.004, 9.571, 4.077], [8.239, 13.718, 2.003], [14.864, 12.409, 8.193], [4.42, 3.055, 3.835], [9.765, 8.567, 5.8], [14.633, 7.374, 11.882], [12.162, 2.627, 0.16], [6.062, 0.893, 4.906], [10.866, 7.548, 9.939], [14.043, 8.593, 7.818], [11.567, 6.477, 13.963], [13.919, 1.161, 6.224], [2.237, 9.928, 2.059], [0.042, 7.038, 4.071], [9.102, 3.59, 9.505]]}}, "structure_as_vasp_had_left_it": {"cubic_cell_side_angstrom": 15.13, "positions_angstrom": {"Ge": [[2.234, 12.261, 8.572], [3.532, 11.885, 0.425], [12.309, 7.694, 1.242], [13.434, 4.742, 14.188], [0.919, 7.389, 6.646]], "Sb": [[14.71, 11.182, 2.275], [3.615, 0.863, 9.118], [1.057, 7.843, 14.162], [2.187, 0.004, 13.6], [7.133, 9.112, 6.544], [9.518, 5.923, 7.888], [5.324, 1.324, 0.214], [7.29, 2.44, 7.132], [9.059, 12.227, 14.673], [10.537, 10.875, 3.691], [6.277, 4.903, 10.533], [14.738, 3.561, 12.082], [5.282, 8.446, 13.538], [5.966, 12.873, 8.114], [9.95, 4.587, 0.652], [14.812, 9.974, 10.537], [11.013, 9.908, 8.122], [0.573, 3.858, 5.22], [14.494, 14.506, 10.526], [13.555, 6.051, 8.915], [3.147, 11.501, 4.267], [10.985, 1.8, 12.752], [8.277, 9.048, 11.176], [9.787, 13.903, 7.406], [11.838, 2.206, 7.939], [1.485, 14.902, 2.9]], "Te": [[8.039, 4.84, 5.188], [12.062, 13.053, 2.397], [9.82, 9.086, 1.188], [4.042, 6.342, 0.537], [6.65, 0.25, 9.273], [13.907, 9.689, 14.897], [2.4, 1.72, 5.474], [7.732, 7.067, 13.284], [0.592, 13.512, 0.542], [6.803, 7.324, 9.091], [5.746, 2.451, 12.66], [8.424, 2.623, 2.379], [2.779, 10.465, 12.845], [8.412, 14.028, 12.653], [2.488, 1.953, 0.515], [13.591, 0.785, 3.665], [14.32, 1.025, 13.205], [5.958, 10.327, 0.529], [3.163, 2.218, 11.619], [4.191, 13.6, 2.632], [3.941, 6.566, 11.175], [6.627, 10.656, 4.094], [3.535, 13.595, 6.705], [6.161, 4.232, 1.454], [11.444, 5.684, 2.997], [12.212, 11.257, 10.817], [11.731, 12.382, 6.043], [14.59, 3.184, 2.621], [11.747, 13.203, 14.805], [0.591, 12.785, 4.705], [12.14, 3.827, 10.988], [12.127, 5.047, 6.634], [4.883, 3.797, 8.243], [1.242, 5.32, 8.159], [11.747, 14.887, 9.791], [0.201, 11.496, 13.056], [4.878, 13.958, 13.866], [3.144, 13.513, 10.643], [0.469, 1.633, 9.22], [8.673, 11.272, 8.987], [10.705, 10.032, 12.789], [8.48, 0.851, 0.001], [5.997, 10.692, 11.813], [8.819, 6.916, 2.694], [5.859, 8.282, 2.673], [7.422, 13.351, 5.698], [14.967, 5.91, 0.841], [8.737, 3.475, 13.208], [2.578, 5.566, 4.056], [3.065, 8.862, 6.402], [2.8, 5.304, 13.385], [5.95, 6.668, 5.433], [10.07, 1.281, 5.873], [3.267, 9.851, 8.96], [12.945, 9.376, 4.001], [8.083, 13.777, 1.782], [14.799, 12.444, 8.254], [4.349, 3.013, 3.752], [9.788, 8.45, 5.832], [14.525, 7.407, 11.846], [12.11, 2.673, 0.205], [6.063, 0.961, 4.789], [10.857, 7.516, 9.942], [14.03, 8.651, 7.775], [11.491, 6.499, 13.928], [14.233, 1.095, 6.448], [2.207, 9.816, 2.048], [0.122, 7.045, 4.204], [9.096, 3.473, 9.442]]}}, "notes_on_the_results": {"why_null": "Values of hse06_gap_between_levels_at_gamma_ev that aren't known to be sound are left out. Values of youngs_modulus_gpa, bulk_modulus_gpa and shear_modulus_gpa that aren't known to be sound are left out."}, "run_times": ["melt and quench on a learned NEP in LAMMPS, and an anneal on PET-MAD-S 1.6, 6 runs (100 atoms): 871 to 1,270 s each on 4 vCPUs (AMD EPYC, Intel Xeon).", "r²SCAN+rVV10 relaxation in our DFT code, 5 runs (100 atoms): 119 to 260 s each on 8 vCPUs (AMD EPYC, Intel Xeon).", "r²SCAN optical spectrum and HSE06 levels in our DFT code, 5 runs (100 atoms): 130 to 408 s each on 16 vCPUs (AMD EPYC, Intel Xeon)."]}